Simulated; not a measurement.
{"formula": "Sc2PtCu2", "space_group": "Immm", "property": "plasma frequency and Fermi velocity", "method": {"name": "r²SCAN", "program": "The DFT code and BoltzTraP2 26.3.1", "known_error": "In our tests on 28 metals, its plasma frequencies missed the measured ones by 13% in the median and were mostly too high, most of all in the magnets Fe and FeSn, at 1.7 and 2.6 times the measured."}, "notes": ["BoltzTraP2 interpolated the bands from 407 irreducible k-points. The sums over the Fermi surface are at 300 K, without spin–orbit coupling. The plasma frequency is Drude's, unscreened. All electrons are taken to have one mean free path λ, which isn't calculated. Correlations that make electrons heavier are left out."], "values": {"plasma_frequency_eV": 4.33, "rms_fermi_velocity_1e5_m_per_s": 4.73, "resistivity_times_mean_free_path_1e-16_ohm_m2": 13.5, "lowest_plasma_frequency_eV": 3.78, "highest_plasma_frequency_eV": 4.95, "resistivity_times_mean_free_path_along_best_axis_1e-16_ohm_m2": 10.2, "resistivity_times_mean_free_path_along_worst_axis_1e-16_ohm_m2": 17.8}, "structure": {"cell": {"a": 3.925, "b": 5.778, "c": 7.266}, "sites": [["Sc", "4i", 0, 0, 0.2792], ["Pt", "2b", 0, 0.5, 0.5], ["Cu", "4g", 0, 0.2988, 0]], "relaxed_in": "r²SCAN", "starting_structure": "a calculated one from the Alexandria database"}, "ground_state": {"method": "r²SCAN", "program": "dft", "energy_above_hull_meV_per_atom": 93, "magnetic_order": "none"}, "notes_on_the_results": {"notes": ["The plasma frequency is 4.95 eV along c, 4.18 along a and 3.78 along b, with a root mean square of 4.33. On their own k-mesh, these sums have 0.53 states per eV and atom at the Fermi level.", "The resistivity times λ is 10.2 × 10⁻¹⁶ Ω m² along c, 14.6 along a and 17.8 along b, with a harmonic mean of 13.5."]}, "run_times": {"this_property": ["r²SCAN single point with band energies, 3 runs (5 atoms, 600 k-points): from 17 s (bands at 144 k-points) to 50 s (bands at 320 k-points) on 4 vCPUs (Intel Xeon), summing to 94 s.", "BoltzTraP2, band interpolation and Boltzmann transport, 2 runs (5 atoms, 4 bands): 4 s (144 irreducible k-points) and 5 s (407 irreducible k-points) on 4 vCPUs (AMD EPYC).", "Together these used 6.9 vCPU-minutes."]}}